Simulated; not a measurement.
{"formula": "CaCuScS3", "space_group": "P2_1/m", "property": "elastic stiffness", "method": {"name": "r²SCAN, from the stresses under strains of about 1% with the atoms relaxed, at 0 K", "program": "dft", "known_error": "In our tests of r²SCAN on semiconductors and insulators without moments, the bulk modulus was typically 6% from the measured one (167 crystals), and the shear modulus 4%, mostly too high (57)."}, "notes": ["The constants are the independent ones, in Voigt's notation, with x along a and y in the plane of a and b.", "The first three moduli are a polycrystal's, as Hill's means of Reuss's and Voigt's bounds, and they give the sound speeds and the Debye temperature. The hydrostatic bulk modulus is a single crystal's, in the limit of zero pressure. The minimum conductivity is Cahill's estimate of what vibrations alone would carry in the same solid fully disordered, at high temperature, and isn't the crystal's.", "An elastically stable crystal can still have unstable vibrations.", "The remaining notes are on the crystal's structure and ground state.", "r²SCAN puts Cu's and Ag's filled d levels too high, so such a compound's gap is typically 0.6 to 1.1 eV too narrow, and can close."], "values": {"bulk_modulus_GPa": 68.4, "shear_modulus_GPa": 37.6, "young_modulus_GPa": 95.4, "poisson_ratio": 0.27, "elastically_stable": true, "elastic_constants_GPa": {"C11": 94.0, "C12": 36.2, "C13": 55.9, "C22": 156, "C23": 38.4, "C33": 111, "C44": 34.7, "C55": 38.7, "C66": 48.8, "C15": -6.3, "C25": -0.4, "C35": 6.6, "C46": 2.8}, "density_g_per_cm3": 3.47, "hydrostatic_bulk_modulus_GPa": 67.7, "bulk_modulus_bounds_GPa": [67.7, 69.1], "shear_modulus_bounds_GPa": [35.5, 39.8], "universal_anisotropy_index": 0.63, "bulk_over_shear_modulus": 1.82, "young_moduli_along_x_y_z_GPa": [61.6, 138, 73.0], "linear_compressibilities_along_x_y_z_per_TPa": [6.62, 3.81, 4.34], "longitudinal_sound_speed_km_per_s": 5.84, "transverse_sound_speed_km_per_s": 3.29, "mean_sound_speed_km_per_s": 3.66, "debye_temperature_K": 405, "minimum_lattice_thermal_conductivity_W_per_m_K": 0.95}, "structure": {"cell": {"a": 7.708, "b": 3.739, "c": 8.369, "beta": 104.06}, "sites": [["Ca", "2e", 0.195, 0.25, 0.2409], ["Cu", "2e", 0.087, 0.25, 0.5878], ["Sc", "2e", 0.6739, 0.25, 0.1661], ["S", "2e", 0.1019, 0.25, 0.8641], ["S", "2e", 0.5628, 0.25, 0.843], ["S", "2e", 0.764, 0.25, 0.4819]], "relaxed_in": "r²SCAN", "starting_structure": "a calculated one from the Alexandria database"}, "ground_state": {"method": "r²SCAN", "program": "dft", "energy_above_hull_meV_per_atom": 5, "magnetic_order": "none"}, "run_times": {"this_property": ["r²SCAN relaxation in a fixed cell for the elastic constants, 9 runs (12 atoms, 240 k-points): from 13 s (2 steps) to 35 s (5 steps) on 16 vCPUs (AMD EPYC), summing to 3.8 min."]}}